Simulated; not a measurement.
{"material": "amorphous Si₀.₉Al₀.₁O₁.₁₉N₀.₅₁ on 4H-SiC", "family": "amorphous insulators on GaN and silicon carbide", "design": {"channel": "4H-SiC", "host": "Si", "guest": "Al", "share": 0.1, "nitrogen": 0.3}, "what": "one periodic stack of amorphous Si₀.₉Al₀.₁O₁.₁₉N₀.₅₁ and 4H-SiC(0001), with two interfaces", "formula": "Al4C120H24N24O56Si157", "method": "Quenched from the melt with the learned potential PET-MAD, and partly relaxed in r²SCAN with the channel's inner planes held. The barriers use this stack's line-up, HSE06 edges for the channel, and dielectric-dependent PBE0 edges for the vibrating glass. The channel is two mirrored halves, whose backs are capped with hydrogen and face each other across a gap.", "check_against_measurements": {"summary": "Barriers for holes were compared with 18 photoemission values from three groups, mostly of simple oxides on GaN. A change of insulator within one group's values was 0.63 eV off, against 1.03 eV for predicting no change, but among the metal oxides alone it was hardly better than predicting no change. Barriers for electrons failed the same check (1.6 eV off, no better than no change), and oxynitrides, the interface's own dipole and the other properties are unchecked.", "properties": {"barrier for holes": {"bar": "missed, with an error in a change of 0.63 eV, where 0.5 was allowed and predicting no change gives 1.03", "least_change_taken_as_resolved": "0.65 eV"}}, "failed": {"barrier for electrons": "an error in a change of 1.63 eV, against a bar of 0.50 and 1.60 for predicting no change"}}, "known_limit": "Against 12 measured cases on GaN and SiC, ten of this method's conduction edges were within about 0.8 eV, as often high as low. MgO's was about 3 eV too low, and that of an oxide of Al and Ti 1.5 eV too high. So a change in the barrier for electrons between insulators was no better than predicting none.", "caveats": ["By our own rule, a cell is partly crystallised if its cations' strongest Bragg peak is over half a perfect crystal's. Glassy ones have 0.15 to 0.4 of it, and some lie between.", "The hybrid's gaps of these glasses can miss those of real films by about 2 eV either way. Silica's is 9.9 eV against a measured 8.9 (Afanas'ev and Stesmans, 2000), and MgO's barriers on GaN are 2.3 eV for holes and 0.1 for electrons, against a measured 1.2 and 2.8 (Supardan and colleagues, 2019)."], "against_photoemission": "This very pair wasn't compared. In the check's SiO₂ on 4H-SiC, the insulator's conduction edge over the channel's valence edge is 0.13 eV above one group's measured value, and the barrier for holes is 0.88 eV above one group's measured value. Nitrogen moves the valence edge, and this design may miss by another amount.", "quench_ps": 13.8, "partly_crystallised": false, "strongest_bragg_peak_of_the_cations": 0.319, "barriers_ev": {"electrons": 1.546, "holes": 2.424}, "r2scan_gap_at_one_k_point_ev": 1.25, "largest_force_left_ev_angstrom": 0.117, "structure_from_learned_potential": {"lattice_angstrom": [[9.228, 5.328, 0.0], [-9.228, 5.328, 0.0], [0.0, 0.0, 45.672]], "sites_fractional": [["Si", 0.0017, 0.5007, 0.5977], ["Si", 0.1668, 0.8339, 0.5984], ["Si", 0.9983, 0.9949, 0.6015], ["Si", 0.1704, 0.3394, 0.598], ["Si", 0.3378, 0.6694, 0.6022], ["Si", 0.3306, 0.1698, 0.6007], ["Si", 0.5038, 0.5088, 0.6028], ["Si", 0.6674, 0.8341, 0.6001], ["Si", 0.4954, 0.9988, 0.6007], ["Si", 0.669, 0.3303, 0.6008], ["Si", 0.8342, 0.6662, 0.5987], ["Si", 0.8429, 0.1668, 0.6021], ["C", 0.1709, 0.6681, 0.5862], ["C", 0.333, 0.0044, 0.586], ["C", 0.1637, 0.1661, 0.587], ["C", 0.3383, 0.505, 0.5865], ["C", 0.5008, 0.835, 0.5865], ["C", 0.5015, 0.3366, 0.5886], ["C", 0.6685, 0.6685, 0.5862], ["C", 0.8354, 0.9996, 0.5874], ["C", 0.6697, 0.1629, 0.5882], ["C", 0.8328, 0.4987, 0.586], ["C", 0.0008, 0.834, 0.5855], ["C", 0.0001, 0.3329, 0.5848], ["Si", 0.1683, 0.6669, 0.5449], ["Si", 0.3335, 0.0012, 0.5448], ["Si", 0.1657, 0.1659, 0.5451], ["Si", 0.3348, 0.5018, 0.5452], ["Si", 0.4998, 0.8334, 0.5452], ["Si", 0.5002, 0.3343, 0.546], ["Si", 0.6664, 0.6667, 0.545], ["Si", 0.8337, 0.0001, 0.5454], ["Si", 0.6674, 0.1655, 0.5458], ["Si", 0.8328, 0.4995, 0.5447], ["Si", 0.0001, 0.834, 0.5446], ["Si", 0.9994, 0.3326, 0.5443], ["C", 0.1667, 0.5, 0.5312], ["C", 0.3333, 0.8333, 0.5312], ["C", 0.1667, 1.0, 0.5312], ["C", 0.3333, 0.3333, 0.5312], ["C", 0.5, 0.6667, 0.5312], ["C", 0.5, 0.1667, 0.5312], ["C", 0.6667, 0.5, 0.5312], ["C", 0.8333, 0.8333, 0.5312], ["C", 0.6667, 1.0, 0.5312], ["C", 0.8333, 0.3333, 0.5312], ["C", 0.0, 0.6667, 0.5312], ["C", 0.0, 0.1667, 0.5312], ["Si", 0.1667, 0.5, 0.4898], ["Si", 0.3333, 0.8333, 0.4898], ["Si", 0.1667, 1.0, 0.4898], ["Si", 0.3333, 0.3333, 0.4898], ["Si", 0.5, 0.6667, 0.4898], ["Si", 0.5, 0.1667, 0.4898], ["Si", 0.6667, 0.5, 0.4898], ["Si", 0.8333, 0.8333, 0.4898], ["Si", 0.6667, 1.0, 0.4898], ["Si", 0.8333, 0.3333, 0.4898], ["Si", 0.0, 0.6667, 0.4898], ["Si", 0.0, 0.1667, 0.4898], ["C", 0.1667, 0.6667, 0.476], ["C", 0.3333, 0.0, 0.476], ["C", 0.1667, 0.1667, 0.476], ["C", 0.3333, 0.5, 0.476], ["C", 0.5, 0.8333, 0.476], ["C", 0.5, 0.3333, 0.476], ["C", 0.6667, 0.6667, 0.476], ["C", 0.8333, 0.0, 0.476], ["C", 0.6667, 0.1667, 0.476], ["C", 0.8333, 0.5, 0.476], ["C", 0.0, 0.8333, 0.476], ["C", 0.0, 0.3333, 0.476], ["Si", 0.1667, 0.6667, 0.4346], ["Si", 0.3333, 0.0, 0.4346], ["Si", 0.1667, 0.1667, 0.4346], ["Si", 0.3333, 0.5, 0.4346], ["Si", 0.5, 0.8333, 0.4346], ["Si", 0.5, 0.3333, 0.4346], ["Si", 0.6667, 0.6667, 0.4346], ["Si", 0.8333, 0.0, 0.4346], ["Si", 0.6667, 0.1667, 0.4346], ["Si", 0.8333, 0.5, 0.4346], ["Si", 0.0, 0.8333, 0.4346], ["Si", 0.0, 0.3333, 0.4346], ["C", 1.0, 0.5, 0.421], ["C", 0.1667, 0.8333, 0.421], ["C", 0.0, 0.0, 0.421], ["C", 0.1667, 0.3333, 0.421], ["C", 0.3333, 0.6667, 0.421], ["C", 0.3333, 0.1667, 0.421], ["C", 0.5, 0.5, 0.421], ["C", 0.6667, 0.8333, 0.421], ["C", 0.5, 1.0, 0.421], ["C", 0.6667, 0.3333, 0.421], ["C", 0.8333, 0.6667, 0.421], ["C", 0.8333, 0.1667, 0.421], ["Si", 1.0, 0.5, 0.3795], ["Si", 0.1667, 0.8333, 0.3795], ["Si", 0.0, 0.0, 0.3795], ["Si", 0.1667, 0.3333, 0.3795], ["Si", 0.3333, 0.6667, 0.3795], ["Si", 0.3333, 0.1667, 0.3795], ["Si", 0.5, 0.5, 0.3795], ["Si", 0.6667, 0.8333, 0.3795], ["Si", 0.5, 1.0, 0.3795], ["Si", 0.6667, 0.3333, 0.3795], ["Si", 0.8333, 0.6667, 0.3795], ["Si", 0.8333, 0.1667, 0.3795], ["C", 0.1667, 0.6667, 0.3657], ["C", 0.3333, 0.0, 0.3657], ["C", 0.1667, 0.1667, 0.3657], ["C", 0.3333, 0.5, 0.3657], ["C", 0.5, 0.8333, 0.3657], ["C", 0.5, 0.3333, 0.3657], ["C", 0.6667, 0.6667, 0.3657], ["C", 0.8333, 0.0, 0.3657], ["C", 0.6667, 0.1667, 0.3657], ["C", 0.8333, 0.5, 0.3657], ["C", 0.0, 0.8333, 0.3657], ["C", 0.0, 0.3333, 0.3657], ["H", 0.1667, 0.6667, 0.3423], ["H", 0.3333, 0.0, 0.3423], ["H", 0.1667, 0.1667, 0.3423], ["H", 0.3333, 0.5, 0.3423], ["H", 0.5, 0.8333, 0.3423], ["H", 0.5, 0.3333, 0.3423], ["H", 0.6667, 0.6667, 0.3423], ["H", 0.8333, 0.0, 0.3423], ["H", 0.6667, 0.1667, 0.3423], ["H", 0.8333, 0.5, 0.3423], ["H", 0.0, 0.8333, 0.3423], ["H", 0.0, 0.3333, 0.3423], ["Si", 0.9929, 0.5039, 1.0], ["Si", 0.1687, 0.8384, 0.0067], ["Si", 0.0065, 0.9992, 0.9979], ["Si", 0.163, 0.3379, 0.9988], ["Si", 0.3408, 0.6716, 0.9989], ["Si", 0.3418, 0.1898, 0.9949], ["Si", 0.5032, 0.5123, 0.0002], ["Si", 0.6709, 0.8444, 0.0019], ["Si", 0.5012, 0.0064, 0.0021], ["Si", 0.6646, 0.3417, 0.0008], ["Si", 0.8283, 0.6698, 0.999], ["Si", 0.833, 0.172, 0.0009], ["C", 0.1696, 0.6697, 0.0118], ["C", 0.3337, 0.01, 0.0118], ["C", 0.1674, 0.1711, 0.0113], ["C", 0.3317, 0.5032, 0.0133], ["C", 0.5, 0.8378, 0.0149], ["C", 0.5015, 0.3441, 0.0146], ["C", 0.6685, 0.6763, 0.0144], ["C", 0.8419, 0.0072, 0.0136], ["C", 0.6671, 0.1736, 0.0147], ["C", 0.8319, 0.5067, 0.0144], ["C", 0.9993, 0.8329, 0.0139], ["C", 0.9984, 0.3395, 0.0134], ["Si", 0.1673, 0.6664, 0.0553], ["Si", 0.3337, 0.0031, 0.0551], ["Si", 0.1672, 0.168, 0.0538], ["Si", 0.3333, 0.5001, 0.0548], ["Si", 0.5, 0.8333, 0.0556], ["Si", 0.4996, 0.3352, 0.055], ["Si", 0.6668, 0.6677, 0.0554], ["Si", 0.8357, 0.0015, 0.055], ["Si", 0.6671, 0.1682, 0.0555], ["Si", 0.8324, 0.5008, 0.0553], ["Si", 0.9991, 0.8331, 0.0557], ["Si", 0.9993, 0.3339, 0.055], ["C", 0.1667, 0.5, 0.0688], ["C", 0.3333, 0.8333, 0.0688], ["C", 0.1667, 1.0, 0.0688], ["C", 0.3333, 0.3333, 0.0688], ["C", 0.5, 0.6667, 0.0688], ["C", 0.5, 0.1667, 0.0688], ["C", 0.6667, 0.5, 0.0688], ["C", 0.8333, 0.8333, 0.0688], ["C", 0.6667, 1.0, 0.0688], ["C", 0.8333, 0.3333, 0.0688], ["C", 0.0, 0.6667, 0.0688], ["C", 0.0, 0.1667, 0.0688], ["Si", 0.1667, 0.5, 0.1103], ["Si", 0.3333, 0.8333, 0.1103], ["Si", 0.1667, 1.0, 0.1103], ["Si", 0.3333, 0.3333, 0.1103], ["Si", 0.5, 0.6667, 0.1103], ["Si", 0.5, 0.1667, 0.1103], ["Si", 0.6667, 0.5, 0.1103], ["Si", 0.8333, 0.8333, 0.1103], ["Si", 0.6667, 1.0, 0.1103], ["Si", 0.8333, 0.3333, 0.1103], ["Si", 0.0, 0.6667, 0.1103], ["Si", 0.0, 0.1667, 0.1103], ["C", 0.1667, 0.6667, 0.1241], ["C", 0.3333, 0.0, 0.1241], ["C", 0.1667, 0.1667, 0.1241], ["C", 0.3333, 0.5, 0.1241], ["C", 0.5, 0.8333, 0.1241], ["C", 0.5, 0.3333, 0.1241], ["C", 0.6667, 0.6667, 0.1241], ["C", 0.8333, 0.0, 0.1241], ["C", 0.6667, 0.1667, 0.1241], ["C", 0.8333, 0.5, 0.1241], ["C", 0.0, 0.8333, 0.1241], ["C", 0.0, 0.3333, 0.1241], ["Si", 0.1667, 0.6667, 0.1654], ["Si", 0.3333, 0.0, 0.1654], ["Si", 0.1667, 0.1667, 0.1654], ["Si", 0.3333, 0.5, 0.1654], ["Si", 0.5, 0.8333, 0.1654], ["Si", 0.5, 0.3333, 0.1654], ["Si", 0.6667, 0.6667, 0.1654], ["Si", 0.8333, 0.0, 0.1654], ["Si", 0.6667, 0.1667, 0.1654], ["Si", 0.8333, 0.5, 0.1654], ["Si", 0.0, 0.8333, 0.1654], ["Si", 0.0, 0.3333, 0.1654], ["C", 1.0, 0.5, 0.1791], ["C", 0.1667, 0.8333, 0.1791], ["C", 0.0, 0.0, 0.1791], ["C", 0.1667, 0.3333, 0.1791], ["C", 0.3333, 0.6667, 0.1791], ["C", 0.3333, 0.1667, 0.1791], ["C", 0.5, 0.5, 0.1791], ["C", 0.6667, 0.8333, 0.1791], ["C", 0.5, 1.0, 0.1791], ["C", 0.6667, 0.3333, 0.1791], ["C", 0.8333, 0.6667, 0.1791], ["C", 0.8333, 0.1667, 0.1791], ["Si", 1.0, 0.5, 0.2205], ["Si", 0.1667, 0.8333, 0.2205], ["Si", 0.0, 0.0, 0.2205], ["Si", 0.1667, 0.3333, 0.2205], ["Si", 0.3333, 0.6667, 0.2205], ["Si", 0.3333, 0.1667, 0.2205], ["Si", 0.5, 0.5, 0.2205], ["Si", 0.6667, 0.8333, 0.2205], ["Si", 0.5, 1.0, 0.2205], ["Si", 0.6667, 0.3333, 0.2205], ["Si", 0.8333, 0.6667, 0.2205], ["Si", 0.8333, 0.1667, 0.2205], ["C", 0.1667, 0.6667, 0.2343], ["C", 0.3333, 0.0, 0.2343], ["C", 0.1667, 0.1667, 0.2343], ["C", 0.3333, 0.5, 0.2343], ["C", 0.5, 0.8333, 0.2343], ["C", 0.5, 0.3333, 0.2343], ["C", 0.6667, 0.6667, 0.2343], ["C", 0.8333, 0.0, 0.2343], ["C", 0.6667, 0.1667, 0.2343], ["C", 0.8333, 0.5, 0.2343], ["C", 0.0, 0.8333, 0.2343], ["C", 0.0, 0.3333, 0.2343], ["H", 0.1667, 0.6667, 0.2578], ["H", 0.3333, 0.0, 0.2578], ["H", 0.1667, 0.1667, 0.2578], ["H", 0.3333, 0.5, 0.2578], ["H", 0.5, 0.8333, 0.2578], ["H", 0.5, 0.3333, 0.2578], ["H", 0.6667, 0.6667, 0.2578], ["H", 0.8333, 0.0, 0.2578], ["H", 0.6667, 0.1667, 0.2578], ["H", 0.8333, 0.5, 0.2578], ["H", 0.0, 0.8333, 0.2578], ["H", 0.0, 0.3333, 0.2578], ["N", 0.3566, 0.6972, 0.6408], ["Si", 0.6657, 0.0164, 0.6927], ["N", 0.696, 0.4428, 0.8578], ["O", 0.1641, 0.0109, 0.9169], ["O", 0.7673, 0.476, 0.7702], ["O", 0.3788, 0.8209, 0.8216], ["O", 0.7333, 0.2107, 0.8691], ["O", 0.6739, 0.3131, 0.6355], ["N", 0.3336, 0.3553, 0.6833], ["O", 0.6367, 0.0111, 0.9194], ["O", 0.2498, 0.0604, 0.6877], ["N", 0.5683, 0.7291, 0.9169], ["N", 0.3802, 0.8779, 0.7652], ["Si", 0.1582, 0.1299, 0.8964], ["O", 0.0932, 0.1724, 0.6795], ["Si", 0.7796, 0.0932, 0.856], ["O", 0.9348, 0.3992, 0.7703], ["O", 0.6654, 0.836, 0.636], ["Si", 0.6945, 0.3228, 0.671], ["O", 0.7653, 0.6044, 0.7187], ["N", 0.5201, 0.5356, 0.9623], ["Si", 0.1539, 0.3795, 0.9289], ["O", 0.0793, 0.7494, 0.937], ["O", 0.4554, 0.9817, 0.6359], ["Si", 0.1894, 0.3585, 0.6967], ["Si", 0.4948, 0.9581, 0.8416], ["Si", 0.5053, 0.4708, 0.6719], ["O", 0.7952, 0.7357, 0.857], ["O", 0.8564, 0.6763, 0.6342], ["N", 0.6163, 0.4712, 0.9176], ["O", 0.573, 0.8132, 0.7869], ["Si", 0.7306, 0.4707, 0.8941], ["Si", 0.527, 0.0281, 0.7479], ["O", 0.3134, 0.1794, 0.6366], ["Al", 0.4416, 0.1456, 0.7971], ["O", 0.6612, 0.1587, 0.6821], ["O", 0.4439, 0.0616, 0.722], ["Si", 0.8955, 0.5956, 0.6999], ["O", 0.241, 0.2847, 0.7763], ["Si", 0.9998, 0.8073, 0.6501], ["N", 0.3698, 0.2332, 0.9596], ["Si", 0.4387, 0.6106, 0.9398], ["O", 0.8086, 0.1555, 0.9651], ["Si", 0.288, 0.9586, 0.7065], ["O", 0.0787, 0.7113, 0.7786], ["O", 0.0831, 0.4055, 0.6819], ["Si", 0.763, 0.3132, 0.7817], ["Si", 0.6611, 0.2712, 0.8448], ["N", 0.6824, 0.6295, 0.8038], ["Si", 0.3572, 0.3693, 0.8595], ["O", 0.0936, 0.4888, 0.9202], ["Si", 0.6396, 0.7165, 0.7774], ["O", 0.3566, 0.6682, 0.9629], ["O", 0.0203, 0.9651, 0.9633], ["Si", 0.0593, 0.1414, 0.8387], ["O", 0.2944, 0.8411, 0.6856], ["O", 0.2158, 0.4182, 0.729], ["O", 0.482, 0.8874, 0.8744], ["O", 0.3111, 0.5961, 0.7821], ["Al", 0.8566, 0.9837, 0.7309], ["O", 0.9726, 0.5067, 0.965], ["O", 0.6601, 0.0091, 0.8303], ["O", 0.9958, 0.6012, 0.728], ["Si", 0.6626, 0.588, 0.8429], ["Si", 0.9307, 0.0655, 0.6617], ["N", 0.7618, 0.955, 0.878], ["Si", 0.2553, 0.1873, 0.6685], ["N", 0.5578, 0.6345, 0.6908], ["O", 0.6735, 0.8731, 0.9664], ["N", 0.8941, 0.1816, 0.6403], ["N", 0.9868, 0.9654, 0.6407], ["O", 0.8877, 0.5217, 0.9066], ["Si", 0.6174, 0.4812, 0.7809], ["N", 0.5124, 0.5478, 0.6393], ["O", 0.5087, 0.3352, 0.7965], ["Si", 0.0115, 0.5729, 0.9323], ["O", 0.1694, 0.8824, 0.7321], ["Si", 0.6615, 0.0125, 0.9533], ["O", 0.9795, 0.759, 0.6842], ["N", 0.8774, 0.8128, 0.9123], ["N", 0.2489, 0.0346, 0.782], ["O", 0.7326, 0.8006, 0.7452], ["Si", 0.4001, 0.7663, 0.7895], ["Al", 0.309, 0.4549, 0.7617], ["Si", 0.0279, 0.8754, 0.9336], ["O", 0.5681, 0.3636, 0.6799], ["O", 0.1423, 0.3459, 0.9637], ["O", 0.169, 0.3595, 0.6334], ["Si", 0.6411, 0.6436, 0.7222], ["O", 0.0384, 0.0677, 0.8072], ["Si", 0.5266, 0.7234, 0.6577], ["O", 0.3235, 0.2518, 0.885], ["Si", 0.5263, 0.3769, 0.949], ["O", 0.0934, 0.228, 0.911], ["N", 0.6066, 0.1662, 0.7721], ["Si", 0.5996, 0.8773, 0.8969], ["Si", 0.0294, 0.363, 0.6484], ["O", 0.6585, 0.3601, 0.9656], ["O", 0.5445, 0.8635, 0.6797], ["N", 0.5399, 0.5525, 0.7556], ["Si", 0.2134, 0.8752, 0.7657], ["O", 0.82, 0.682, 0.9639], ["N", 0.1606, 0.826, 0.6363], ["Si", 0.1374, 0.112, 0.7773], ["O", 0.0141, 0.0533, 0.7508], ["O", 0.5166, 0.0052, 0.9669], ["Al", 0.7087, 0.6782, 0.9329], ["O", 0.2137, 0.2959, 0.8398], ["Si", 0.873, 0.882, 0.8788], ["Si", 0.9645, 0.5623, 0.7613], ["O", 0.7704, 0.3253, 0.8165], ["N", 0.8278, 0.0145, 0.6928], ["O", 0.322, 0.4775, 0.9198], ["N", 0.4913, 0.1209, 0.8357], ["N", 0.0434, 0.0301, 0.8676], ["O", 0.9389, 0.1897, 0.8427], ["N", 0.4907, 0.5242, 0.8518], ["Si", 0.3181, 0.8337, 0.6507], ["O", 0.005, 0.485, 0.6332], ["O", 0.6532, 0.0065, 0.7306], ["N", 0.8506, 0.4489, 0.6824]]}, "structure_after_r2scan": {"lattice_angstrom": [[9.228, 5.328, 0.0], [-9.228, 5.328, 0.0], [0.0, 0.0, 45.672]], "sites_fractional": [["Si", 0.001, 0.497, 0.5978], ["Si", 0.1658, 0.8303, 0.5984], ["Si", 0.9979, 0.9912, 0.6014], ["Si", 0.1696, 0.3361, 0.598], ["Si", 0.3368, 0.6652, 0.6015], ["Si", 0.3299, 0.1662, 0.6007], ["Si", 0.5027, 0.5041, 0.6023], ["Si", 0.6663, 0.8301, 0.5998], ["Si", 0.4943, 0.9948, 0.6005], ["Si", 0.6678, 0.3261, 0.6006], ["Si", 0.8336, 0.6626, 0.5985], ["Si", 0.8418, 0.1632, 0.6019], ["C", 0.1696, 0.6649, 0.586], ["C", 0.3322, 0.0014, 0.586], ["C", 0.1633, 0.1633, 0.5871], ["C", 0.3373, 0.501, 0.5862], ["C", 0.5005, 0.8319, 0.5862], ["C", 0.5008, 0.3328, 0.5886], ["C", 0.6681, 0.6652, 0.5861], ["C", 0.8346, 0.996, 0.5874], ["C", 0.6685, 0.1595, 0.5879], ["C", 0.832, 0.4951, 0.586], ["C", 0.0002, 0.8307, 0.5853], ["C", 0.9997, 0.3299, 0.5848], ["Si", 0.168, 0.6663, 0.5448], ["Si", 0.3332, 0.0007, 0.5449], ["Si", 0.1654, 0.1653, 0.5452], ["Si", 0.3346, 0.5011, 0.5451], ["Si", 0.4999, 0.833, 0.5452], ["Si", 0.5, 0.3336, 0.5459], ["Si", 0.6664, 0.6661, 0.545], ["Si", 0.8336, 0.9995, 0.5454], ["Si", 0.6673, 0.1646, 0.5457], ["Si", 0.8326, 0.4988, 0.5448], ["Si", 0.0001, 0.8335, 0.5445], ["Si", 0.9992, 0.3321, 0.5443], ["C", 0.1667, 0.5, 0.5312], ["C", 0.3333, 0.8333, 0.5312], ["C", 0.1667, 1.0, 0.5312], ["C", 0.3333, 0.3333, 0.5312], ["C", 0.5, 0.6667, 0.5312], ["C", 0.5, 0.1667, 0.5312], ["C", 0.6667, 0.5, 0.5312], ["C", 0.8333, 0.8333, 0.5312], ["C", 0.6667, 1.0, 0.5312], ["C", 0.8333, 0.3333, 0.5312], ["C", 0.0, 0.6667, 0.5312], ["C", 0.0, 0.1667, 0.5312], ["Si", 0.1667, 0.5, 0.4898], ["Si", 0.3333, 0.8333, 0.4898], ["Si", 0.1667, 1.0, 0.4898], ["Si", 0.3333, 0.3333, 0.4898], ["Si", 0.5, 0.6667, 0.4898], ["Si", 0.5, 0.1667, 0.4898], ["Si", 0.6667, 0.5, 0.4898], ["Si", 0.8333, 0.8333, 0.4898], ["Si", 0.6667, 1.0, 0.4898], ["Si", 0.8333, 0.3333, 0.4898], ["Si", 0.0, 0.6667, 0.4898], ["Si", 0.0, 0.1667, 0.4898], ["C", 0.1667, 0.6667, 0.476], ["C", 0.3333, 0.0, 0.476], ["C", 0.1667, 0.1667, 0.476], ["C", 0.3333, 0.5, 0.476], ["C", 0.5, 0.8333, 0.476], ["C", 0.5, 0.3333, 0.476], ["C", 0.6667, 0.6667, 0.476], ["C", 0.8333, 0.0, 0.476], ["C", 0.6667, 0.1667, 0.476], ["C", 0.8333, 0.5, 0.476], ["C", 0.0, 0.8333, 0.476], ["C", 0.0, 0.3333, 0.476], ["Si", 0.1667, 0.6667, 0.4346], ["Si", 0.3333, 0.0, 0.4346], ["Si", 0.1667, 0.1667, 0.4346], ["Si", 0.3333, 0.5, 0.4346], ["Si", 0.5, 0.8333, 0.4346], ["Si", 0.5, 0.3333, 0.4346], ["Si", 0.6667, 0.6667, 0.4346], ["Si", 0.8333, 0.0, 0.4346], ["Si", 0.6667, 0.1667, 0.4346], ["Si", 0.8333, 0.5, 0.4346], ["Si", 0.0, 0.8333, 0.4346], ["Si", 0.0, 0.3333, 0.4346], ["C", 1.0, 0.5, 0.421], ["C", 0.1667, 0.8333, 0.421], ["C", 0.0, 0.0, 0.421], ["C", 0.1667, 0.3333, 0.421], ["C", 0.3333, 0.6667, 0.421], ["C", 0.3333, 0.1667, 0.421], ["C", 0.5, 0.5, 0.421], ["C", 0.6667, 0.8333, 0.421], ["C", 0.5, 1.0, 0.421], ["C", 0.6667, 0.3333, 0.421], ["C", 0.8333, 0.6667, 0.421], ["C", 0.8333, 0.1667, 0.421], ["Si", 1.0, 0.5, 0.3795], ["Si", 0.1667, 0.8333, 0.3795], ["Si", 0.0, 0.0, 0.3795], ["Si", 0.1667, 0.3333, 0.3795], ["Si", 0.3333, 0.6667, 0.3795], ["Si", 0.3333, 0.1667, 0.3795], ["Si", 0.5, 0.5, 0.3795], ["Si", 0.6667, 0.8333, 0.3795], ["Si", 0.5, 1.0, 0.3795], ["Si", 0.6667, 0.3333, 0.3795], ["Si", 0.8333, 0.6667, 0.3795], ["Si", 0.8333, 0.1667, 0.3795], ["C", 0.1667, 0.6667, 0.3657], ["C", 0.3333, 0.0, 0.3657], ["C", 0.1667, 0.1667, 0.3657], ["C", 0.3333, 0.5, 0.3657], ["C", 0.5, 0.8333, 0.3657], ["C", 0.5, 0.3333, 0.3657], ["C", 0.6667, 0.6667, 0.3657], ["C", 0.8333, 0.0, 0.3657], ["C", 0.6667, 0.1667, 0.3657], ["C", 0.8333, 0.5, 0.3657], ["C", 0.0, 0.8333, 0.3657], ["C", 0.0, 0.3333, 0.3657], ["H", 0.1667, 0.6667, 0.3423], ["H", 0.3333, 0.0, 0.3423], ["H", 0.1667, 0.1667, 0.3423], ["H", 0.3333, 0.5, 0.3423], ["H", 0.5, 0.8333, 0.3423], ["H", 0.5, 0.3333, 0.3423], ["H", 0.6667, 0.6667, 0.3423], ["H", 0.8333, 0.0, 0.3423], ["H", 0.6667, 0.1667, 0.3423], ["H", 0.8333, 0.5, 0.3423], ["H", 0.0, 0.8333, 0.3423], ["H", 0.0, 0.3333, 0.3423], ["Si", 0.9912, 0.4996, 0.9999], ["Si", 0.1669, 0.8352, 0.0063], ["Si", 0.0048, 0.9953, 0.9979], ["Si", 0.1609, 0.3335, 0.9987], ["Si", 0.3384, 0.6673, 0.9988], ["Si", 0.3398, 0.1845, 0.9948], ["Si", 0.5017, 0.5084, 0.0001], ["Si", 0.6691, 0.841, 0.0017], ["Si", 0.4998, 0.0028, 0.0017], ["Si", 0.6636, 0.3378, 0.0008], ["Si", 0.8269, 0.6664, 0.9992], ["Si", 0.8314, 0.1682, 0.0006], ["C", 0.1677, 0.6664, 0.0116], ["C", 0.3325, 0.0065, 0.0118], ["C", 0.1659, 0.1678, 0.0112], ["C", 0.33, 0.4994, 0.0131], ["C", 0.4981, 0.8344, 0.0147], ["C", 0.5001, 0.3404, 0.0145], ["C", 0.6666, 0.6732, 0.0143], ["C", 0.8404, 0.0039, 0.0135], ["C", 0.6658, 0.1704, 0.0145], ["C", 0.8309, 0.5033, 0.0143], ["C", 0.9978, 0.8298, 0.0142], ["C", 0.9971, 0.336, 0.0133], ["Si", 0.167, 0.666, 0.0552], ["Si", 0.3333, 0.0022, 0.055], ["Si", 0.1668, 0.1672, 0.0537], ["Si", 0.333, 0.4993, 0.0546], ["Si", 0.4996, 0.8326, 0.0554], ["Si", 0.4994, 0.3347, 0.0549], ["Si", 0.6665, 0.6672, 0.0552], ["Si", 0.8357, 0.0011, 0.0548], ["Si", 0.6669, 0.1677, 0.0553], ["Si", 0.832, 0.5002, 0.0551], ["Si", 0.9989, 0.8325, 0.0557], ["Si", 0.9987, 0.333, 0.0548], ["C", 0.1667, 0.5, 0.0688], ["C", 0.3333, 0.8333, 0.0688], ["C", 0.1667, 1.0, 0.0688], ["C", 0.3333, 0.3333, 0.0688], ["C", 0.5, 0.6667, 0.0688], ["C", 0.5, 0.1667, 0.0688], ["C", 0.6667, 0.5, 0.0688], ["C", 0.8333, 0.8333, 0.0688], ["C", 0.6667, 1.0, 0.0688], ["C", 0.8333, 0.3333, 0.0688], ["C", 0.0, 0.6667, 0.0688], ["C", 0.0, 0.1667, 0.0688], ["Si", 0.1667, 0.5, 0.1103], ["Si", 0.3333, 0.8333, 0.1103], ["Si", 0.1667, 1.0, 0.1103], ["Si", 0.3333, 0.3333, 0.1103], ["Si", 0.5, 0.6667, 0.1103], ["Si", 0.5, 0.1667, 0.1103], ["Si", 0.6667, 0.5, 0.1103], ["Si", 0.8333, 0.8333, 0.1103], ["Si", 0.6667, 1.0, 0.1103], ["Si", 0.8333, 0.3333, 0.1103], ["Si", 0.0, 0.6667, 0.1103], ["Si", 0.0, 0.1667, 0.1103], ["C", 0.1667, 0.6667, 0.1241], ["C", 0.3333, 0.0, 0.1241], ["C", 0.1667, 0.1667, 0.1241], ["C", 0.3333, 0.5, 0.1241], ["C", 0.5, 0.8333, 0.1241], ["C", 0.5, 0.3333, 0.1241], ["C", 0.6667, 0.6667, 0.1241], ["C", 0.8333, 0.0, 0.1241], ["C", 0.6667, 0.1667, 0.1241], ["C", 0.8333, 0.5, 0.1241], ["C", 0.0, 0.8333, 0.1241], ["C", 0.0, 0.3333, 0.1241], ["Si", 0.1667, 0.6667, 0.1654], ["Si", 0.3333, 0.0, 0.1654], ["Si", 0.1667, 0.1667, 0.1654], ["Si", 0.3333, 0.5, 0.1654], ["Si", 0.5, 0.8333, 0.1654], ["Si", 0.5, 0.3333, 0.1654], ["Si", 0.6667, 0.6667, 0.1654], ["Si", 0.8333, 0.0, 0.1654], ["Si", 0.6667, 0.1667, 0.1654], ["Si", 0.8333, 0.5, 0.1654], ["Si", 0.0, 0.8333, 0.1654], ["Si", 0.0, 0.3333, 0.1654], ["C", 1.0, 0.5, 0.1791], ["C", 0.1667, 0.8333, 0.1791], ["C", 0.0, 0.0, 0.1791], ["C", 0.1667, 0.3333, 0.1791], ["C", 0.3333, 0.6667, 0.1791], ["C", 0.3333, 0.1667, 0.1791], ["C", 0.5, 0.5, 0.1791], ["C", 0.6667, 0.8333, 0.1791], ["C", 0.5, 1.0, 0.1791], ["C", 0.6667, 0.3333, 0.1791], ["C", 0.8333, 0.6667, 0.1791], ["C", 0.8333, 0.1667, 0.1791], ["Si", 1.0, 0.5, 0.2205], ["Si", 0.1667, 0.8333, 0.2205], ["Si", 0.0, 0.0, 0.2205], ["Si", 0.1667, 0.3333, 0.2205], ["Si", 0.3333, 0.6667, 0.2205], ["Si", 0.3333, 0.1667, 0.2205], ["Si", 0.5, 0.5, 0.2205], ["Si", 0.6667, 0.8333, 0.2205], ["Si", 0.5, 1.0, 0.2205], ["Si", 0.6667, 0.3333, 0.2205], ["Si", 0.8333, 0.6667, 0.2205], ["Si", 0.8333, 0.1667, 0.2205], ["C", 0.1667, 0.6667, 0.2343], ["C", 0.3333, 0.0, 0.2343], ["C", 0.1667, 0.1667, 0.2343], ["C", 0.3333, 0.5, 0.2343], ["C", 0.5, 0.8333, 0.2343], ["C", 0.5, 0.3333, 0.2343], ["C", 0.6667, 0.6667, 0.2343], ["C", 0.8333, 0.0, 0.2343], ["C", 0.6667, 0.1667, 0.2343], ["C", 0.8333, 0.5, 0.2343], ["C", 0.0, 0.8333, 0.2343], ["C", 0.0, 0.3333, 0.2343], ["H", 0.1667, 0.6667, 0.2578], ["H", 0.3333, 0.0, 0.2578], ["H", 0.1667, 0.1667, 0.2578], ["H", 0.3333, 0.5, 0.2578], ["H", 0.5, 0.8333, 0.2578], ["H", 0.5, 0.3333, 0.2578], ["H", 0.6667, 0.6667, 0.2578], ["H", 0.8333, 0.0, 0.2578], ["H", 0.6667, 0.1667, 0.2578], ["H", 0.8333, 0.5, 0.2578], ["H", 0.0, 0.8333, 0.2578], ["H", 0.0, 0.3333, 0.2578], ["N", 0.3552, 0.69, 0.6401], ["Si", 0.6626, 0.004, 0.6922], ["N", 0.6874, 0.4239, 0.8576], ["O", 0.1572, 0.9975, 0.9171], ["O", 0.7622, 0.457, 0.7695], ["O", 0.3733, 0.8034, 0.8212], ["O", 0.7296, 0.1938, 0.8681], ["O", 0.6711, 0.3033, 0.6352], ["N", 0.3315, 0.3445, 0.6833], ["O", 0.6359, 0.0021, 0.9189], ["O", 0.2471, 0.0478, 0.6878], ["N", 0.563, 0.7177, 0.9169], ["N", 0.3758, 0.8558, 0.7645], ["Si", 0.1507, 0.1153, 0.8964], ["O", 0.0916, 0.1635, 0.6798], ["Si", 0.7733, 0.0748, 0.8551], ["O", 0.9273, 0.377, 0.7695], ["O", 0.6626, 0.8275, 0.6358], ["Si", 0.6899, 0.3101, 0.6705], ["O", 0.7611, 0.5887, 0.7184], ["N", 0.5181, 0.5282, 0.9619], ["Si", 0.1488, 0.3679, 0.9287], ["O", 0.0741, 0.7377, 0.937], ["O", 0.4528, 0.9731, 0.6357], ["Si", 0.1863, 0.3465, 0.6967], ["Si", 0.4878, 0.941, 0.8414], ["Si", 0.5023, 0.4606, 0.6715], ["O", 0.7849, 0.7147, 0.858], ["O", 0.8556, 0.6709, 0.634], ["N", 0.6112, 0.4589, 0.9173], ["O", 0.5689, 0.7948, 0.7869], ["Si", 0.7247, 0.4576, 0.8938], ["Si", 0.5222, 0.008, 0.7478], ["O", 0.3114, 0.1714, 0.6367], ["Al", 0.4355, 0.1264, 0.7966], ["O", 0.656, 0.1453, 0.6817], ["O", 0.4396, 0.0426, 0.7219], ["Si", 0.8919, 0.5817, 0.6996], ["O", 0.2341, 0.2615, 0.7756], ["Si", 0.9985, 0.8, 0.6503], ["N", 0.3668, 0.2247, 0.9594], ["Si", 0.4338, 0.6012, 0.9398], ["O", 0.8065, 0.1505, 0.9647], ["Si", 0.2833, 0.943, 0.7063], ["O", 0.0762, 0.6895, 0.7781], ["O", 0.0838, 0.3987, 0.682], ["Si", 0.7563, 0.2938, 0.7813], ["Si", 0.6551, 0.2538, 0.8443], ["N", 0.678, 0.6104, 0.8035], ["Si", 0.3498, 0.351, 0.8586], ["O", 0.0857, 0.4746, 0.9198], ["Si", 0.6341, 0.6975, 0.7771], ["O", 0.3527, 0.6601, 0.9628], ["O", 0.0176, 0.957, 0.9635], ["Si", 0.0523, 0.12, 0.8382], ["O", 0.2895, 0.8266, 0.6853], ["O", 0.2101, 0.4011, 0.7293], ["O", 0.4765, 0.8737, 0.8744], ["O", 0.3079, 0.5762, 0.7824], ["Al", 0.8463, 0.9697, 0.7309], ["O", 0.9687, 0.4963, 0.9649], ["O", 0.6522, 0.989, 0.8298], ["O", 0.9897, 0.5823, 0.7277], ["Si", 0.655, 0.5687, 0.8426], ["Si", 0.9296, 0.059, 0.6615], ["N", 0.7552, 0.9384, 0.8775], ["Si", 0.2538, 0.1759, 0.6688], ["N", 0.5568, 0.6238, 0.6904], ["O", 0.671, 0.8684, 0.9662], ["N", 0.8946, 0.1762, 0.6402], ["N", 0.9865, 0.9594, 0.6407], ["O", 0.8823, 0.5109, 0.9064], ["Si", 0.613, 0.4634, 0.7804], ["N", 0.5093, 0.539, 0.6391], ["O", 0.5046, 0.3161, 0.7954], ["Si", 0.0062, 0.5611, 0.9322], ["O", 0.1647, 0.8634, 0.7317], ["Si", 0.6597, 0.0073, 0.9529], ["O", 0.976, 0.7463, 0.6841], ["N", 0.8711, 0.8001, 0.9127], ["N", 0.2443, 0.0136, 0.7812], ["O", 0.7258, 0.7835, 0.7448], ["Si", 0.3957, 0.7467, 0.7895], ["Al", 0.3008, 0.4332, 0.7621], ["Si", 0.0206, 0.863, 0.9342], ["O", 0.5636, 0.3513, 0.6792], ["O", 0.1377, 0.3361, 0.9635], ["O", 0.168, 0.3563, 0.6334], ["Si", 0.6368, 0.6276, 0.722], ["O", 0.0347, 0.0427, 0.8072], ["Si", 0.523, 0.7126, 0.6571], ["O", 0.3154, 0.2353, 0.8845], ["Si", 0.5226, 0.3683, 0.949], ["O", 0.0881, 0.2166, 0.9107], ["N", 0.6011, 0.1457, 0.7718], ["Si", 0.595, 0.8653, 0.8969], ["Si", 0.028, 0.3576, 0.6486], ["O", 0.6557, 0.3536, 0.9655], ["O", 0.5405, 0.8515, 0.6795], ["N", 0.5358, 0.5347, 0.7551], ["Si", 0.2094, 0.854, 0.7652], ["O", 0.8177, 0.6762, 0.964], ["N", 0.1591, 0.8202, 0.6362], ["Si", 0.1308, 0.0887, 0.7769], ["O", 0.0036, 0.0311, 0.7511], ["O", 0.5159, 0.0019, 0.9664], ["Al", 0.7024, 0.6653, 0.9333], ["O", 0.2059, 0.2749, 0.8391], ["Si", 0.8653, 0.8645, 0.879], ["Si", 0.9601, 0.5415, 0.7608], ["O", 0.7642, 0.3091, 0.816], ["N", 0.8253, 0.0041, 0.6924], ["O", 0.3165, 0.4679, 0.9199], ["N", 0.4862, 0.1035, 0.8351], ["N", 0.036, 0.0128, 0.8678], ["O", 0.93, 0.1668, 0.8404], ["N", 0.4817, 0.5061, 0.8503], ["Si", 0.3159, 0.8247, 0.6504], ["O", 0.0049, 0.4803, 0.6333], ["O", 0.6519, 0.9914, 0.7303], ["N", 0.8463, 0.435, 0.6819]]}, "definitions": "The barrier for holes is the channel's valence edge less the insulator's, and that for electrons is the insulator's conduction edge less the channel's. By our own rule, the glass's valence edge passes over one filled level for every 20 anions, which in oxides usually puts it 0.2 to 0.7 eV under the highest, and with nitrogen can put it further. Its conduction edge passes over up to as many empty levels that are spread over fewer than ten atoms.", "run_times": ["r²SCAN and HSE06 on the channel's crystal (8 atoms): 8 s on 16 vCPUs (Intel Xeon).", "melt, quench and vibrations of the glass with PET-MAD, 6 runs (121 atoms): 1,968 to 2,342 s each on 4 vCPUs (AMD EPYC).", "r²SCAN relaxation of the glass in the DFT code, 6 runs (121 atoms): 79 to 375 s each on 16 vCPUs (AMD EPYC, Intel Xeon).", "levels of the glass in the DFT code, once with HSE06 and twice with dielectric-dependent PBE0, 6 runs (121 atoms): 205 to 461 s each on 16 vCPUs (AMD EPYC, Intel Xeon).", "melt and quench of the insulator on the channel with PET-MAD, 10 runs (289 atoms): 1,358 to 1,870 s each on 16 vCPUs (AMD EPYC).", "r²SCAN relaxation of the stack in the DFT code, 10 runs (385 atoms): 147 to 444 s each on 16 vCPUs (AMD EPYC, Intel Xeon)."]}